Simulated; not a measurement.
{"formula": "DyFe4Al8", "space_group": "I4/mmm", "property": "electric field gradients and quadrupole couplings", "method": {"name": "r²SCAN", "program": "our DFT code", "known_error": "In our tests on 74 crystals, none a known magnet or with a U, 83 quadrupole couplings lay typically 10% from the measured ones, but small ones can be far off, and in four salts with nearly degenerate d orbitals Fe's Mössbauer splittings were mostly 1.6 to 3 times too large."}, "notes": ["The gradients are for atoms at rest. Vzz is the tensor's principal value of largest size. A coupling is the size of eQVzz/h, for the isotope's tabulated quadrupole moment Q (Stone, IAEA, INDC(NDS)-0833, 2021). A site's number counts its element's sites in the structure's order.", "The gradients are those of the magnetic state, whose order, uneven filling of the orbitals or slight distortion can give a site a gradient or an asymmetry that the structure's symmetry forbids. Where it makes a site's atoms differ, the largest is given. An NQR line leaves out the hyperfine field of that order, which would split it.", "In our tests on five metals of lanthanides with 4f in the core, each relaxed in both codes, our DFT code's and VASP's gradients at atoms other than the lanthanide and Pt differed by up to a quarter, and small ones and their asymmetries by more.", "Any hyperfine field from the 4f moments of Dy is left out.", "The remaining notes are on the crystal's structure and ground state.", "Dy is calculated as trivalent, with its 4f electrons held in the core, so their moment and levels are left out. Its PAW file is pslibrary's, regenerated with an added f projector that was set by agreement with VASP.", "r²SCAN can give a metal moments that are too large, or that the real one lacks, and can choose the wrong order."], "caution": "Some of these results are doubtful; see the notes after them.", "structure": {"cell": {"a": 8.713, "c": 4.992}, "sites": [["Dy", "2a", 0, 0, 0], ["Fe", "8f", 0.25, 0.25, 0.25], ["Al", "8i", 0.3415, 0, 0], ["Al", "8j", 0.278, 0.5, 0]], "relaxed_in": "r²SCAN", "starting_structure": "a calculated one from the Materials Project"}, "values": {"sites": {"Dy": {"Vzz_1e21_V_per_m2": null}, "Fe": {"Vzz_1e21_V_per_m2": -2.25, "asymmetry": 0.22}, "Al1": {"Vzz_1e21_V_per_m2": -2.21, "asymmetry": 0.59, "Vzz_axis": "at right angles to c", "isotope": "27Al", "quadrupole_coupling_size_MHz": 7.82, "highest_NQR_line_MHz": 2.21}, "Al2": {"Vzz_1e21_V_per_m2": 2.93, "asymmetry": 0.85, "Vzz_axis": "at right angles to c", "isotope": "27Al", "quadrupole_coupling_size_MHz": 10.4, "highest_NQR_line_MHz": 2.82}}}, "ground_state": {"method": "r²SCAN", "program": "our DFT code", "energy_above_hull_meV_per_atom": 0, "magnetic_order_without_4f_moments": "ferromagnetic"}, "notes_on_the_results": {"notes": ["In 10²¹ V/m², Vzz comes out as +8.39 (asymmetry 0.00) at Dy. That isn't given as a value, since the 4f electrons are frozen as a round shell, which leaves out their own gradient.", "By Löwdin's projections, Al1's p orbital along the axis of Vzz holds 0.87 electrons, and the two across it 0.72 each on average; Al2's p orbital along the axis of Vzz holds 0.68 electrons, and the two across it 0.85 each on average. These counts move charge from anions to cations, so they compare only between sites with like neighbours, and to about 0.03 electron. In our tests an imbalance of under 0.2 electron followed the gradient poorly.", "At Fe, a coarser mesh of k-points may change the gradient by up to a quarter, or by 0.04 × 10²¹ V/m² where it is small.", "Where the asymmetry is near 1, Vzz's sign and axis say little."]}, "run_times": {"this_property": ["Our DFT code, r²SCAN single point with electric field gradients, 2 runs (13 atoms, spin-polarised): 15 s (500 k-points) and 33 s (1,215 k-points) on 16 vCPUs (AMD EPYC).", "Our DFT code, r²SCAN single point (13 atoms, 500 k-points, spin-polarised): 20 s on 16 vCPUs (AMD EPYC).", "Together these used 18 vCPU-minutes."]}}